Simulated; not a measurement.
{"formula": "Sr2ZnTiS5", "space_group": "Cmc2_1", "property": "lattice thermal conductivity", "of": {"temperature_K": 300}, "method": {"name": "harmonic phonons by finite displacements in r²SCAN", "program": "Our DFT code for the forces and phonopy 4.13 for the interpolation, with our own scripts for the force constants and sums", "known_error": "In our tests of r²SCAN, 11 of 136 crystals with a measured structure had an imaginary mode, and in 7 crystals whose lowest mode was at 20i to 73i cm⁻¹, VASP's lay within 9 cm⁻¹ of it."}, "caution": "Some of these results are doubtful; see the notes after them.", "structure": {"cell": {"a": 3.819, "b": 17.134, "c": 12.116}, "sites": [["Sr", "4a", 0, 0.1098, 0], ["Sr", "4a", 0, 0.1277, 0.38], ["Zn", "4a", 0, 0.4404, 0.2387], ["Ti", "4a", 0, 0.2139, 0.6689], ["S", "4a", 0, 0.0677, 0.6341], ["S", "4a", 0, 0.2829, 0.0357], ["S", "4a", 0, 0.3015, 0.3066], ["S", "4a", 0, 0.3501, 0.6837], ["S", "4a", 0, 0.4998, 0.4037]], "relaxed_in": "r²SCAN", "starting_structure": "a calculated one from the Alexandria database"}, "values": {"conductivity_W_per_m_K": null}, "ground_state": {"method": "r²SCAN", "program": "our DFT code", "energy_above_hull_meV_per_atom": 50, "magnetic_order": "none"}, "notes_on_the_results": {"notes": ["No conductivity was calculated, since the Boltzmann equation needs every phonon to be real.", "There are imaginary modes at 6 of the 6 wavevectors that were calculated. The lowest calculated mode is 140i cm⁻¹ at Γ. It has 80% of its kinetic energy on Ti and 19% on S, and moves the atoms mostly along a. Ti moves furthest. So the crystal would distort at 0 K, unless zero-point motion prevents it. Heat can make such a structure stable, which harmonic phonons can't show.", "The remaining notes are on the crystal's structure and ground state.", "At its size, the gap in r²SCAN is typically 20 to 40% too narrow, by our tests, and can be under half the real one."]}, "run_times": {"this_property": ["Our DFT code, r²SCAN single point, 145 runs: from 17 s (18 atoms, 160 k-points) to 2.4 min (36 atoms, 80 k-points) on 16 vCPUs, summing to 2.7 h.", "Our DFT code, r²SCAN DFPT permittivity and Born charges with their ground state (18 atoms, 120 k-points, 675-point k-mesh for the density and further k-points of its own for the field's response): 4.2 min on 16 vCPUs (Intel Xeon).", "phonopy, phonon spectrum and thermal properties from given force constants (18 atoms): 9 s on 4 vCPUs (Intel Xeon).", "phonopy, phonon density of states from given force constants (18 atoms): 3 s on 4 vCPUs (Intel Xeon).", "Together these used 44 vCPU-hours."]}}